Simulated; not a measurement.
{"formula": "KBiP4O12", "space_group": "P2_1/c", "property": "spin–orbit splittings at the band edges", "method": {"name": "r²SCAN with spin–orbit coupling", "program": "dft", "known_error": "In our tests on 11 semiconductors with no atom heavier than tellurium, r²SCAN's split-off energies were typically 5% under the measured ones (in Carrier and Wei, arXiv:cond-mat/0403409), while its gaps are usually too narrow, and its spin splittings have had only one test against measurement (Sakano et al., arXiv:1205.3005)."}, "notes": ["The bands, and so the gap, were made self-consistent with spin–orbit coupling, with no atom moved.", "The crystal has an inversion, which with time reversal keeps every level twofold, so no band's spins are split.", "Coordinates of k are in the reciprocal axes of the conventional cell.", "The remaining notes are on the crystal's structure and ground state.", "With spin–orbit coupling a gap in r²SCAN is usually too narrow, so it needn't be nearer the real one than the gap without."], "caution": "The crystal's structure or ground state is in some doubt; see the notes after the results.", "structure": {"cell": {"a": 10.49, "b": 9.05, "c": 12.838, "beta": 126.09}, "sites": [["K", "4e", 0.2541, 0.0752, 0.0465], ["Bi", "4e", 0.3154, 0.7255, 0.8147], ["P", "4e", 0.017, 0.022, 0.2644], ["P", "4e", 0.1957, 0.6047, 0.0167], ["P", "4e", 0.3165, 0.1703, 0.3559], ["P", "4e", 0.3834, 0.0955, 0.7395], ["O", "4e", 0.0348, 0.5471, 0.8876], ["O", "4e", 0.0576, 0.5888, 0.7018], ["O", "4e", 0.1429, 0.5894, 0.3193], ["O", "4e", 0.147, 0.1512, 0.3281], ["O", "4e", 0.1567, 0.7103, 0.0832], ["O", "4e", 0.257, 0.0497, 0.5928], ["O", "4e", 0.271, 0.2051, 0.7505], ["O", "4e", 0.3052, 0.6506, 0.9848], ["O", "4e", 0.3618, 0.0351, 0.3182], ["O", "4e", 0.4202, 0.2352, 0.4875], ["O", "4e", 0.4303, 0.5339, 0.3269], ["O", "4e", 0.4892, 0.6853, 0.7474]], "relaxed_in": "r²SCAN", "starting_structure": "a measured one from the Crystallography Open Database"}, "values": {"r²SCAN_gap_without_the_coupling_eV": 5.66, "r²SCAN_gap_with_the_coupling_eV": 4.47, "valence_top_at": "Γ", "conduction_bottom_at": "near k = (0.21, 0, −0.25)", "valence_spin_splitting_meV": 0, "valence_spin_splitting_coefficient_α_eV_Å": 0, "conduction_spin_splitting_meV": 0, "conduction_spin_splitting_coefficient_α_eV_Å": 0}, "ground_state": {"method": "r²SCAN", "program": "dft", "energy_above_hull_meV_per_atom": 0, "magnetic_order": "none"}, "notes_on_the_results": {"notes": ["Without the coupling, neither edge is a threefold level that lies clear of the other bands, so no split-off energy is given.", "The remaining notes are on the crystal's structure and ground state.", "The ground state's band edges weren't searched for again with spin–orbit coupling, so its gap with that may be too wide.", "Without spin–orbit coupling, a wide gap in r²SCAN of an oxide of Bi is typically within about 10% of the measured edge of absorption."]}, "run_times": {"this_property": ["r²SCAN+SOC single point with band energies (72 atoms, 12 k-points, with a search for the band edges over many further k-points): 72 s on 16 vCPUs (AMD EPYC)."]}}